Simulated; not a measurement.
{"formula": "Ru3Si", "space_group": "P4/mmm", "property": "relaxed structure and formation energy", "method": {"name": "r²SCAN", "program": "dft", "known_error": "On alloys and other crystals with few anions or none in our tests, it missed measured formation enthalpies by 0.05 eV per atom and volumes by 1.5% on average. Its competing phases and elements may have used one too. Put on one zero, their energies agreed within 0.13 meV per atom in nine of ten, but about one magnetic run in fifty ended in another state."}, "notes": ["A learned potential took the relaxation's first steps, and DFT finished it. No distortion of lower symmetry was looked for, except any that an order of spins or orbitals brings, so the crystal may be unstable against one.", "The hull is built from a list of measured and predicted phases of these elements, in the same method. Most of those were relaxed by a learned potential and then loosely by DFT, which in a few left the potential's cell as it was.", "In our tests the cohesive energies of 22 transition metals missed by 0.4 eV per atom on average, and a compound carries its elements' errors in proportion.", "The states at the Fermi level are averaged over about 0.1 eV.", "A label such as Ru1 counts that element's sites, in the structure's order.", "The formation energy is relative to hcp Ru and diamond Si.", "Our list of phases has no other structure of this formula, so none was compared."], "structure": {"cell": {"a": 2.808, "c": 6.59}, "sites": [["Ru", "1a", 0, 0, 0], ["Ru", "2h", 0.5, 0.5, 0.28], ["Si", "1b", 0, 0, 0.5]], "relaxed_in": "r²SCAN", "before_relaxation": {"source": "a calculated one from the Alexandria database", "space_group": "P4/mmm", "cell": {"a": 2.835, "c": 6.636}, "sites": [["Ru", "1a", 0, 0, 0], ["Ru", "2h", 0.5, 0.5, 0.2798], ["Si", "1b", 0, 0, 0.5]]}}, "values": {"formation_energy_eV_per_atom": -0.254, "energy_above_hull_meV_per_atom": 76, "cohesive_energy_eV_per_atom": 6.14, "band_gap_eV": 0.0, "states_at_fermi_level_per_eV_per_atom": 0.61, "unenhanced_sommerfeld_coefficient_mJ_per_K2_per_mol_of_atoms": 1.43, "density_g_per_cm3": 10.59, "volume_Å3_per_atom": 12.99, "magnetic_order": "none", "dimensions_of_bonding": 3, "is_polar": false, "nearest_neighbours_Å": {"Ru–Si": 2.46, "Ru–Ru": 2.71}, "neighbours": {"Ru1": "12 Ru (8 at 2.71 and 4 at 2.81 Å) [cuboctahedron]", "Ru2": "4 Si at 2.46 Å and 9 Ru (4 at 2.71, 4 at 2.81 and 1 at 2.90 Å)", "Si": "8 Ru at 2.46 Å and 4 Si at 2.81 Å"}, "lowest_mixture_of_other_formulas": [{"formula": "RuSi", "space_group": "P2_13", "share_of_atoms": 0.5, "formation_energy_eV_per_atom": -0.66, "structure_is_from": "the Materials Project"}, {"formula": "Ru", "share_of_atoms": 0.5}], "energy_above_that_mixture_meV_per_atom": 76}, "notes_on_the_results": {"notes": ["No lower state came from starting with parallel or opposed spins."]}, "run_times": {"relaxation_and_ground_state": ["The learned potential PET-MAD, first guess at the structure, which DFT may not use (4 atoms): 11 s on 4 vCPUs (Intel Xeon).", "r²SCAN single point, 12 runs: from 3 s (4 atoms, 192 k-points, spin-polarised) to 20 s (8 atoms, 300 k-points, spin-polarised, light settings) on 4 vCPUs, summing to 75 s.", "r²SCAN relaxation, 2 runs (4 atoms): 9 s (726 k-points, 5 steps) and 22 s (4,046 k-points, 6 steps) on 4 vCPUs.", "r²SCAN single point with band energies (4 atoms, 784 k-points, bands at 355 k-points): 10 s on 4 vCPUs (Intel Xeon 6975P-C).", "Together these used 8.5 vCPU-minutes."]}}